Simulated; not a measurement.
{"formula": "Rb3TlNp2S6", "space_group": "C2/m", "property": "altermagnetism and spin splitting", "method": {"name": "r²SCAN+rVV10", "program": "dft", "known_error": "Its classing of a given order agreed with a second analysis for all 137 antiferromagnets in our tests, so it is as sure as the calculated order and structure."}, "notes": ["These values belong to the calculated collinear order, which may well not be the real one, and another order would have others.", "The values leave out spin–orbit coupling.", "The remaining notes are on the crystal's structure and ground state.", "A partly filled 5f shell has several states in r²SCAN, and a calculation can end in one that is up to 0.1 eV per atom above the lowest, with another gap and another ranking of the magnetic orders.", "The moments on neptunium are the spins alone, without the orbital moment, which opposes the spin and is usually as large or larger. The real moments on neptunium, and their order, may be quite different, or they may vanish.", "r²SCAN puts the filled 5f levels of neptunium too high and the empty ones too low, so the real gap may be much wider than r²SCAN's.", "r²SCAN+rVV10 can choose the wrong magnetic order, or give one to a crystal that really has none."], "structure": {"cell": {"a": 19.109, "b": 4.147, "c": 9.101, "beta": 105.23}, "sites": [["Rb", "2a", 0, 0, 0], ["Rb", "4i", 0.3499, 0, 0.6607], ["Tl", "2c", 0, 0, 0.5], ["Np", "4i", 0.3294, 0, 0.1649], ["S", "4i", 0.1753, 0, 0.6425], ["S", "4i", 0.1798, 0, 0.0489], ["S", "4i", 0.4674, 0, 0.2375]], "relaxed_in": "r²SCAN+rVV10", "starting_structure": "a calculated one from the Alexandria database"}, "values": {"is_altermagnet": false, "largest_spin_moment_within_a_sphere_μB": 2.87}, "ground_state": {"method": "r²SCAN+rVV10", "program": "dft", "energy_above_hull_meV_per_atom": 21, "magnetic_order": "antiferromagnetic"}, "notes_on_the_results": {"notes": ["In the calculated order, spins are opposed in all of the Np–Np pairs at 4.15 Å and in half at 4.21 Å. The real crystal's pattern can be another.", "It isn't an altermagnet, since a translation takes one spin's atoms to the other's, which makes the two spins' bands the same at every k-point. None of the orders that were searched is one."]}}